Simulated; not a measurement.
{"formula": "Pd2SnTe3", "space_group": "P-3m1", "property": "band gap", "method": {"name": "HSE06, without phonons or spin–orbit coupling", "program": "dft", "known_error": "In our tests HSE06 closed several narrow gaps, of up to 0.3 eV, and an optical one of 0.75 eV. A zero can also be false where the real crystal has a lower symmetry."}, "notes": ["The calculation keeps the crystal's symmetry, so it could miss a gap that needs orbitals or charges to order, or atoms to pair."], "structure": {"cell": {"a": 7.997, "c": 5.258}, "sites": [["Pd", "1a", 0, 0, 0], ["Pd", "3e", 0.5, 0, 0], ["Sn", "2d", "1/3", "2/3", 0.2995], ["Te", "6i", 0.1715, 0.8285, 0.7357]], "relaxed_in": "r²SCAN+rVV10", "starting_structure": "a calculated one from the Alexandria database"}, "values": {"band_gap_eV": 0.0, "band_gap_with_spin_orbit_eV": null}, "ground_state": {"method": "r²SCAN+rVV10", "program": "dft", "energy_above_hull_meV_per_atom": 53, "band_gap_eV": 0.0, "band_gap_with_spin_orbit_eV": 0.0, "magnetic_order": "none"}, "notes_on_the_results": {"notes": ["HSE06 with spin–orbit coupling wasn't run, since so plain a metal would have no gap with it either."]}, "run_times": {"this_property": ["HSE06 single point with band energies (12 atoms, 60 k-points, bands at 10 k-points): 53 s on 16 vCPUs (AMD EPYC).", "HSE06 single point (12 atoms, 60 k-points): 26 s on 16 vCPUs (AMD EPYC).", "Together these used 21 vCPU-minutes."]}}